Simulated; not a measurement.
{"formula": "NbVCSe2", "space_group": "P3m1", "property": "band gap", "method": {"name": "HSE06, without phonons or spin–orbit coupling", "program": "dft", "known_error": "In our tests HSE06 closed several narrow gaps, of up to 0.3 eV, and an optical one of 0.75 eV. A zero can also be false where the real crystal has a lower symmetry."}, "notes": ["The calculation keeps the crystal's symmetry, so it could miss a gap that needs orbitals or charges to order, or atoms to pair."], "structure": {"cell": {"a": 3.226, "c": 8.951}, "sites": [["Nb", "1a", 0, 0, 0], ["V", "1b", "1/3", "2/3", 0.2473], ["C", "1c", "2/3", "1/3", 0.1349], ["Se", "1a", 0, 0, 0.4348], ["Se", "1b", "1/3", "2/3", 0.7963]], "relaxed_in": "r²SCAN+rVV10", "starting_structure": "a calculated one from the Open Quantum Materials Database"}, "values": {"band_gap_eV": 0.0}, "ground_state": {"method": "r²SCAN+rVV10", "program": "dft", "energy_above_hull_meV_per_atom": 95, "band_gap_eV": 0.0, "magnetic_order": "none"}, "run_times": {"this_property": ["HSE06 single point with band energies (5 atoms, 225 k-points, bands at 9 k-points): 24 s on 16 vCPUs (AMD EPYC).", "HSE06 single point (5 atoms, 225 k-points): 16 s on 16 vCPUs (AMD EPYC).", "Together these used 11 vCPU-minutes."]}}